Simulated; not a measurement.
{"material": "amorphous In₆₅Al₃₅ oxide", "family": "amorphous oxide semiconductors", "design": {"base": "In", "second": "Al", "second_percent": 35, "third": null, "third_percent": 0, "fourth": null, "fourth_percent": 0}, "nominal_atomic_percent": {"Al": 14.0, "In": 26.0, "O": 60.0}, "method": "The learned potential PET-MAD-S 1.6 cooled 6 melts of about 100 atoms (starting temperature 3200 to 3700 K) at 71 to 81 K/ps, with its pressure corrected to DFT's, to 45% of their starting temperature, and then to 300 K in a few ps. r²SCAN+rVV10 then relaxed each glass's atoms and volume at 0 K. Springs kept the hot anions from pairing. So fast a quench leaves more disorder than a real glass has, and the composition may really crystallise or unmix. VASP then calculated the cells in r²SCAN+rVV10 at one k-point, without spin. A cell counts as relaxed if no force is over 0.15 eV/Å. A learned potential proposes how the ions follow a strain or a field, and directions in which it slides are pinned. That can leave one cell's modulus a fifth too high. The moduli are Voigt's averages, an upper bound. Neighbours are counted within 1.32 times the cation's usual distance to its three nearest anions, and their means are over the cations. The mean bond length averages each kind of bond's median. The formation energy is from the elements' crystals and molecules, whose runs had their own cutoff and k-meshes, with no correction. The electrons' responses are plain r²SCAN's. The spectrum is of independent electrons on a finer mesh, with the empty bands raised by HSE06's shift. Tauc's line is fitted where α is 30,000 to 200,000 per cm, and no gap is given where it ends well below the cells' lowest transitions. The index is at 633 nm, from ε∞ in a finite field, with that spectrum's dispersion.", "check_against_measurements": {"summary": "Against measurements on dense films and bulk glasses of oxides and oxynitrides, this method's mean error, and its root-mean-square error in a change, were: density 1% low and 5% (45 cases); Young's modulus 18% low and 21% (29 cases); index 1% high and 3% (34 cases); dielectric constant κ 3% low and 37% (76 cases); Tauc gap 13% low and 23% (31 cases, and 1 with no value). Over amorphous materials of all sorts, they were 1% high and 2% for 50 bond lengths, and 1% high and 13% for 53 coordination numbers. No formation energy or thermal conductivity was compared.", "properties": {"density": {"bar": "met", "least_change_taken_as_resolved": "12%"}, "Young's modulus": {"bar": "missed, with an error in a change of 21% (23% among films), against a bar of 11% and 64% for predicting no change", "least_change_taken_as_resolved": "26%"}, "refractive index": {"bar": "missed, with an error in a change of 4.1% among films, against a bar of 3.5% and 19% for predicting no change", "least_change_taken_as_resolved": "7%"}, "dielectric constant κ": {"bar": "missed, with an error in a change of 37% (45% among films), against a bar of 15% and 90% for predicting no change", "least_change_taken_as_resolved": "57%"}, "mean bond length": {"bar": "missed, with an error in a change of 2.7% among films, against a bar of 2% and 22% for predicting no change", "least_change_taken_as_resolved": "4%"}, "mean coordination number": {"bar": "missed, with an error in a change of 13% (15% among films), against a bar of 10% and 69% for predicting no change", "least_change_taken_as_resolved": "17%"}}}, "density_g_per_cm3": {"mean": 5.775, "standard_error": 0.025, "cells": 6}, "youngs_modulus_gpa": {"mean": 119.306, "standard_error": 1.991, "cells": 6}, "refractive_index": {"mean": 1.974, "standard_error": 0.002, "cells": 4}, "static_dielectric_constant": {"mean": 14.246, "standard_error": 0.295, "cells": 4}, "mean_coordination": {"mean": 5.254, "standard_error": 0.033, "cells": 6}, "mean_bond_length_angstrom": {"mean": 2.048, "standard_error": 0.002, "cells": 6}, "formation_energy_ev_per_atom": {"mean": -2.277, "standard_error": 0.003, "cells": 6}, "reuss_lower_bound_on_youngs_modulus_gpa": 107.573, "neighbours": {"Al": {"O": {"number": 4.548, "median_distance_angstrom": 1.803}}, "In": {"O": {"number": 5.635, "median_distance_angstrom": 2.155}}, "O": {"Al": {"number": 1.061, "median_distance_angstrom": 1.803}, "In": {"number": 2.442, "median_distance_angstrom": 2.155}}}, "notes_on_the_results": {"remarks": ["HSE06's highest filled and lowest empty levels at Γ, which may be a defect's, lie 2.65, 2.32, 2.81, 2.70 eV apart in the cells. It puts the six levels on each side of the gap 1.10 eV further apart, on average, than r²SCAN does.", "No Tauc gap is given, since the fitted line ends below the cells' lowest transitions.", "The cells' own indices are 1.971, 1.979, 1.969, 1.976, and those cells' mean density is 5.812 g/cm³."]}, "run_times": ["melt and quench on the learned potential PET-MAD-S 1.6 (with VASP's single points, to correct its pressure), 6 runs (100 atoms): 2,156 to 4,831 s each on 16 vCPUs (AMD EPYC, Intel Xeon).", "r²SCAN+rVV10 relaxation in VASP, 6 runs (100 atoms): 606 to 3,356 s each on 16 vCPUs (AMD EPYC).", "r²SCAN response to a field in VASP, 4 runs (100 atoms): 845 to 2,008 s each on 16 vCPUs (AMD EPYC, Intel Xeon).", "r²SCAN+rVV10 force constants in VASP, 4 runs (100 atoms): 677 to 1,223 s each on 16 vCPUs (AMD EPYC).", "r²SCAN+rVV10 elastic constants in VASP, 6 runs (100 atoms): 1,008 to 1,517 s each on 16 vCPUs (AMD EPYC, Intel Xeon).", "HSE06 levels in VASP, 4 runs (100 atoms): 142 to 297 s each on 16 vCPUs (AMD EPYC, Intel Xeon).", "r²SCAN optical spectrum in VASP, 4 runs (100 atoms): 1,042 to 1,911 s each on 16 vCPUs (AMD EPYC)."]}